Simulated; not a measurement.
{"material": "Sn(100) on PtSi(011) (MnP structure)", "family": "metal films on silicides and a germanide", "design": {"metal": "Sn(100)", "substrate": "PtSi(011)"}, "interface": "Sn(100) on PtSi(011) (MnP structure)", "metal_structure": "β-tin", "model": "A clean film on a clean face, at 0 K. It is strained to a common cell with at least six of its atoms to a layer, and never to a smaller one or a multiple of that, even where the two lattices match, so it usually meets the face at many different sites. The work of adhesion is the work to part them, or twice the metal's surface energy if that is less. The contact angle follows from it by the Young–Dupré equation.", "method": "r²SCAN+rVV10 with PAW at 450 eV, in the DFT code. The learned potential PET-MAD searched for the face's reconstruction and the film's placing, and DFT relaxed the lowest that it found, with the ceramic's lower half held and the film's outer layers rigid. There is no dipole correction. Each material's crystal and surface energy, and an insulator's band edges, were calculated once beforehand, and aren't among this design's timed runs.", "check_against_measurements": {"summary": "No measurement of wetting was found for these crystals, so the values are unchecked. On insulating oxides and halides, the same method's changes were 0.73 J/m² off, against 0.84 for predicting none.", "properties": {}}, "known_limit": "The work to part is the strained film's, while the metal's surface energy is the unstrained one. The contact angle, the cap on the work of adhesion and any interface energy therefore mix the two, and may be biased where the strain changes the film's area by over 5%, as it does in this cell. The size of that bias wasn't calculated.", "work_of_adhesion_J_per_m2": 1.19, "work_to_part_J_per_m2": 1.61, "work_to_part_before_sides_relax_J_per_m2": 1.93, "work_to_part_by_PET_MAD_J_per_m2": 1.2, "contact_angle_degrees": 0, "metal_surface_energy_J_per_m2": 0.59, "ceramic_surface_energy_mean_of_both_faces_J_per_m2": 1.5, "first_layer_above_highest_ceramic_atom_angstrom": 2.07, "first_layer_to_nearest_ceramic_atom": {"Sn–Si": {"least_angstrom": 2.59, "mean_angstrom": 2.91}, "Sn–Pt": {"least_angstrom": 2.85, "mean_angstrom": 3.39}}, "in_the_top_angstrom_of_a_cell_of_the_bare_face": "2 Si and 2 Pt", "area_angstrom2": 77.8, "film_principal_strains": [0.0617, -0.0108], "angle_as_laid_between_film_shortest_in_plane_bond_and_face_shortest_repeat_degrees": 45.9, "k_mesh": [4, 2, 1], "crystals": ["PtSi is indexed in Pnma, with a = 5.602 Å, b = 3.598 Å, c = 5.934 Å, as DFT relaxed it. It started from the Crystallography Open Database's entry 2106969, which PET-MAD relaxed first."], "structure_relaxed_by_PET_MAD": {"cell_angstrom": [[0.0, 6.94, 0.0], [-11.204, 0.0, 0.0], [0.0, 0.0, 29.929]], "elements": ["Si", "Si", "Si", "Si", "Pt", "Pt", "Pt", "Pt", "Pt", "Pt", "Pt", "Pt", "Si", "Si", "Si", "Si", "Si", "Si", "Si", "Si", "Pt", "Pt", "Pt", "Pt", "Pt", "Pt", "Pt", "Pt", "Si", "Si", "Si", "Si", "Si", "Si", "Si", "Si", "Pt", "Pt", "Pt", "Pt", "Pt", "Pt", "Pt", "Pt", "Si", "Si", "Si", "Si", "Sn", "Sn", "Sn", "Sn", "Sn", "Sn", "Sn", "Sn", "Sn", "Sn", "Sn", "Sn", "Sn", "Sn", "Sn", "Sn", "Sn", "Sn", "Sn", "Sn", "Sn", "Sn", "Sn", "Sn", "Sn", "Sn", "Sn", "Sn", "Sn", "Sn", "Sn", "Sn"], "positions_angstrom": [[-3.781, 2.981, 5.501], [-9.383, 2.981, 5.501], [-4.62, 6.449, 5.5], [-10.222, 6.449, 5.5], [-2.814, 5.042, 6.463], [-8.416, 5.042, 6.463], [-5.586, 1.569, 6.464], [-11.189, 1.569, 6.464], [-11.165, 4.416, 6.581], [-5.563, 4.416, 6.581], [-2.838, 0.948, 6.579], [-8.44, 0.948, 6.579], [-1.79, 2.991, 7.358], [-7.392, 2.991, 7.358], [-1.009, 6.46, 7.358], [-6.612, 6.46, 7.358], [-3.863, 4.65, 8.529], [-9.465, 4.65, 8.529], [-4.541, 1.18, 8.53], [-10.143, 1.18, 8.53], [-2.833, 6.689, 9.333], [-8.436, 6.689, 9.333], [-5.57, 3.218, 9.333], [-11.172, 3.218, 9.333], [-0.034, 6.118, 9.593], [-5.639, 6.115, 9.62], [-2.766, 2.645, 9.658], [-8.372, 2.649, 9.646], [-1.773, 4.704, 10.486], [-7.379, 4.7, 10.507], [-1.019, 1.224, 10.491], [-6.636, 1.223, 10.484], [-3.775, 6.432, 11.638], [-9.388, 6.411, 11.627], [-4.576, 2.936, 11.611], [-10.18, 2.938, 11.637], [-2.768, 1.548, 12.537], [-8.373, 1.534, 12.508], [-5.613, 5.001, 12.402], [-0.034, 4.994, 12.336], [0.03, 0.901, 12.636], [-5.575, 0.918, 12.599], [-2.813, 4.412, 12.659], [-8.413, 4.406, 12.679], [-1.726, 6.442, 13.538], [-7.364, 6.456, 13.542], [-0.98, 3.013, 13.496], [-6.575, 2.985, 13.528], [-9.781, 7.922, 15.143], [-7.312, 9.634, 16.091], [-13.009, 6.042, 16.168], [-15.55, 11.361, 15.095], [-11.725, 10.232, 16.06], [-9.287, 11.845, 15.364], [-14.942, 8.374, 15.238], [-17.381, 6.702, 15.912], [-9.735, 11.447, 18.594], [-7.164, 6.17, 18.679], [-12.847, 9.578, 18.714], [-15.421, 7.941, 18.642], [-9.078, 8.486, 18.599], [-17.231, 10.315, 18.649], [-11.597, 6.868, 18.637], [-14.719, 11.94, 18.558], [-9.705, 8.05, 21.495], [-6.904, 9.784, 21.495], [-12.506, 6.314, 21.495], [-15.307, 11.519, 21.495], [-11.806, 10.218, 21.495], [-9.004, 11.953, 21.495], [-14.607, 8.483, 21.495], [-17.408, 6.748, 21.495], [-9.705, 11.52, 24.429], [-6.904, 6.314, 24.429], [-12.506, 9.784, 24.429], [-15.307, 8.05, 24.429], [-9.005, 8.483, 24.429], [-17.408, 10.218, 24.429], [-11.806, 6.748, 24.429], [-14.607, 11.953, 24.429]]}, "structure_relaxed_by_DFT": {"cell_angstrom": [[0.0, 6.94, 0.0], [-11.204, 0.0, 0.0], [0.0, 0.0, 29.929]], "elements": ["Si", "Si", "Si", "Si", "Pt", "Pt", "Pt", "Pt", "Pt", "Pt", "Pt", "Pt", "Si", "Si", "Si", "Si", "Si", "Si", "Si", "Si", "Pt", "Pt", "Pt", "Pt", "Pt", "Pt", "Pt", "Pt", "Si", "Si", "Si", "Si", "Si", "Si", "Si", "Si", "Pt", "Pt", "Pt", "Pt", "Pt", "Pt", "Pt", "Pt", "Si", "Si", "Si", "Si", "Sn", "Sn", "Sn", "Sn", "Sn", "Sn", "Sn", "Sn", "Sn", "Sn", "Sn", "Sn", "Sn", "Sn", "Sn", "Sn", "Sn", "Sn", "Sn", "Sn", "Sn", "Sn", "Sn", "Sn", "Sn", "Sn", "Sn", "Sn", "Sn", "Sn", "Sn", "Sn"], "positions_angstrom": [[-3.781, 2.981, 5.501], [-9.383, 2.981, 5.501], [-4.62, 6.449, 5.5], [-10.222, 6.449, 5.5], [-2.814, 5.042, 6.463], [-8.416, 5.042, 6.463], [-5.586, 1.569, 6.464], [-11.189, 1.569, 6.464], [-11.165, 4.416, 6.581], [-5.563, 4.416, 6.581], [-2.838, 0.948, 6.579], [-8.44, 0.948, 6.579], [-1.79, 2.991, 7.358], [-7.392, 2.991, 7.358], [-1.009, 6.46, 7.358], [-6.612, 6.46, 7.358], [-3.863, 4.65, 8.529], [-9.465, 4.65, 8.529], [-4.541, 1.18, 8.53], [-10.143, 1.18, 8.53], [-2.833, 6.689, 9.333], [-8.436, 6.689, 9.333], [-5.57, 3.218, 9.333], [-11.172, 3.218, 9.333], [-0.04, 6.127, 9.591], [-5.649, 6.127, 9.615], [-2.772, 2.646, 9.646], [-8.373, 2.657, 9.633], [-1.777, 4.701, 10.477], [-7.38, 4.698, 10.507], [-1.038, 1.227, 10.459], [-6.659, 1.225, 10.472], [-3.814, 6.43, 11.613], [-9.411, 6.405, 11.606], [-4.616, 2.939, 11.6], [-10.214, 2.946, 11.631], [-2.818, 1.533, 12.508], [-8.404, 1.516, 12.444], [-5.661, 4.987, 12.369], [-0.071, 4.992, 12.328], [-0.011, 0.911, 12.594], [-5.615, 0.929, 12.573], [-2.858, 4.425, 12.628], [-8.447, 4.413, 12.667], [-1.745, 6.44, 13.534], [-7.386, 6.455, 13.549], [-1.057, 2.994, 13.456], [-6.644, 2.977, 13.526], [-9.808, 7.891, 15.085], [-7.366, 9.611, 16.116], [-12.991, 5.999, 16.154], [-15.579, 11.365, 15.043], [-11.696, 10.175, 15.975], [-9.282, 11.835, 15.399], [-14.841, 8.44, 15.291], [-17.276, 6.744, 15.869], [-9.723, 11.453, 18.588], [-7.121, 6.183, 18.606], [-12.793, 9.602, 18.669], [-15.384, 7.946, 18.607], [-9.012, 8.49, 18.581], [-17.165, 10.325, 18.579], [-11.549, 6.88, 18.589], [-14.649, 11.963, 18.537], [-9.662, 8.051, 21.467], [-6.861, 9.786, 21.467], [-12.463, 6.316, 21.467], [-15.264, 11.521, 21.467], [-11.763, 10.219, 21.467], [-8.962, 11.954, 21.467], [-14.564, 8.484, 21.467], [-17.365, 6.749, 21.467], [-9.662, 11.521, 24.401], [-6.861, 6.316, 24.401], [-12.463, 9.786, 24.401], [-15.264, 8.051, 24.401], [-8.962, 8.484, 24.401], [-17.365, 10.22, 24.401], [-11.763, 6.75, 24.401], [-14.564, 11.954, 24.401]]}, "work_of_adhesion_is_capped": "The calculated work to part is larger than the metal's own work of cohesion, so the work of adhesion is the latter. The work to part is the interface's, and a margin of under about 0.1 J/m² doesn't settle which would break first.", "run_times": ["search of a film's placings with PET-MAD (80 atoms): 45 s on 16 vCPUs (AMD EPYC).", "r²SCAN+rVV10 relaxation of a slab, 5 runs (32 to 80 atoms): 30 to 245 s each on 16 vCPUs (AMD EPYC)."]}